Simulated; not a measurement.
{"formula": "Na2SrSnS4", "space_group": "R3c", "property": "spin–orbit splittings at the band edges", "method": {"name": "r²SCAN with spin–orbit coupling", "program": "dft", "known_error": "In our tests on 11 semiconductors with no atom heavier than tellurium, r²SCAN's split-off energies were typically 5% under the measured ones (in Carrier and Wei, arXiv:cond-mat/0403409), while its gaps are usually too narrow, and its spin splittings have had only one test against measurement (Sakano et al., arXiv:1205.3005)."}, "notes": ["The bands, and so the gap, were made self-consistent with spin–orbit coupling, with no atom moved.", "Coordinates of k are in the reciprocal axes of the conventional cell.", "The remaining notes are on the crystal's structure and ground state.", "The gap in r²SCAN is typically 20 to 30% too narrow, by our tests."], "values": {"r²SCAN_gap_without_the_coupling_eV": 2.77, "r²SCAN_gap_with_the_coupling_eV": 2.77, "valence_top_at": "near k = (1, 0, 0.12)", "conduction_bottom_at": "Γ", "valence_spin_splitting_meV": 0, "conduction_spin_splitting_meV": 0, "conduction_spin_splitting_coefficient_α_eV_Å": "under 0.05"}, "measured": ["Measured: band gap 3.12 eV (trigonal).", "Measured: band gap 3.12 eV (powder, optical absorption edge).", "Measured: optical gap 3.12 eV (at an unstated temperature, from the absorption edge)."], "structure": {"cell": {"a": 23.924, "c": 7.146}, "sites": [["Na", "18b", 0.0041, 0.4636, 0], ["Na", "18b", 0.0682, 0.359, 0.8117], ["Sr", "18b", 0.1444, 0.011, 0.2661], ["Sn", "18b", 0.003, 0.191, 0.7658], ["S", "18b", 0.0039, 0.2589, 0.5167], ["S", "18b", 0.0088, 0.0999, 0.6562], ["S", "18b", 0.0786, 0.2557, 0.0003], ["S", "18b", 0.1882, 0.4269, 0.6158]], "relaxed_in": "r²SCAN", "starting_structure": "a measured one from the Crystallography Open Database"}, "ground_state": {"method": "r²SCAN", "program": "dft", "energy_above_hull_meV_per_atom": 19, "magnetic_order": "none"}, "notes_on_the_results": {"notes": ["Without the coupling, neither edge is a threefold level that lies clear of the other bands, so no split-off energy is given.", "Spins at the valence edge: the band's two branches lie within 1 meV of each other. The edge lies 0.187 Å⁻¹ from the zone-boundary point k = (0.5, 0.5, 0), where time reversal makes them meet, and 16 meV higher than the band there. That is more than the splitting, so the edge has been moved by something else, and no linear coefficient describes it.", "Spins at the conduction edge: the band's two branches lie within 1 meV of each other. Near Γ they have no splitting that is linear in k, or one with a coefficient under 0.05 eV Å. The fit gives about 0.011, which is too small to be resolved here."]}, "run_times": {"this_property": ["r²SCAN+SOC single point with band energies (48 atoms, 8 k-points, with a search for the band edges over many further k-points): 7.1 min on 16 vCPUs (AMD EPYC)."]}}